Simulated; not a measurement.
{"formula": "Ca3Al3TaSi2O14", "space_group": "P321", "property": "surface energy and band edges", "of": {"face": "(1 0 -1 1)", "terminations": ["Ca, with 2 O at 0.19 Å beneath it as cut", "O, with Al at 0.48 Å beneath it as cut"]}, "method": {"name": "r²SCAN on a slab", "program": "dft"}, "notes": ["The cut breaks 13.2 Ca–O (2.36 to 2.84 Å), 2.9 Al–O (1.76 Å), 1.5 Si–O (1.64 Å) and 1.5 Ta–O (1.98 Å) bonds per nm², for the two new faces together.", "The slab's two sides differ, so its energy and stress are their means, and any pair of numbers is in the order of the terminations.", "The slab is bare and stoichiometric. A learned potential (PET-OMat) chose its cut.", "The values leave out spin–orbit coupling.", "The remaining notes are on the crystal's structure and ground state.", "In a wide-gap oxide of Ti, V, Nb, Ta, Mo or W, the gap in r²SCAN is typically 0 to 15% below the measured edge of absorption, by our tests."], "caution": "Some of these results are doubtful; see the notes after them.", "values": {"mean_surface_energy_J_per_m2": null, "ionisation_energy_eV": null, "electron_affinity_eV": null}, "structure": {"cell": {"a": 8.019, "c": 4.909}, "sites": [["Ca", "3e", 0.4231, 0, 0], ["Al", "3f", 0.7428, 0, 0.5], ["Ta", "1a", 0, 0, 0], ["Si", "2d", "1/3", "2/3", 0.4559], ["O", "2d", "1/3", "2/3", 0.7814], ["O", "6g", 0.0917, 0.2269, 0.7586], ["O", "6g", 0.1551, 0.6834, 0.3198]], "relaxed_in": "r²SCAN", "starting_structure": "a calculated one from the Materials Cloud three-dimensional crystals database, as copied in the data set Massive Atomic Diversity", "slab": {"atoms": 115, "thickness_A": 20.0, "surface_cell": {"a": 8.02, "b": 9.4, "gamma": 115.2}}}, "ground_state": {"method": "r²SCAN", "program": "dft", "energy_above_hull_meV_per_atom": 13, "magnetic_order": "none"}, "notes_on_the_results": {"notes": ["As cut, the slab has an electric field inside, from a polar cut or from charge that passes between its sides, and it wasn't relaxed. Another termination of this face needn't have one. Such a field tilts a slab's levels, and makes its energy depend on its thickness. So its figures are unreliable, and none is given as a value."], "on_the_method": {"known_error": "None applies, since it gives no value."}}, "run_times": {"this_property": ["The learned potential PET-OMat, first guess at the structure, which DFT may not use (23 atoms): 13 s on 4 vCPUs (AMD EPYC).", "The learned potential PET-OMat, screening and relaxations of candidate slabs, 5 runs (at most 128 atoms): from 90 s (1 face) to 14 min (13 faces) on 16 vCPUs, summing to 25 min.", "r²SCAN relaxation in a fixed cell, 2 runs (8 k-points, cell with vacuum): 31 s (46 atoms, 7 steps) and 32 s (69 atoms, 6 steps) on 16 vCPUs (AMD EPYC).", "r²SCAN single point, 16 runs: from 22 s (46 atoms, 15 k-points, cell with vacuum) to 5.5 min (115 atoms, 42 k-points, cell with vacuum) on 16 vCPUs (AMD EPYC), summing to 33 min.", "r²SCAN single point, 6 runs: from 13 s (23 atoms, 45 k-points) to 39 s (46 atoms, 6 k-points, cell with vacuum) on 4 vCPUs (AMD EPYC), summing to 2.4 min.", "r²SCAN single point with band energies (69 atoms, 15 k-points, bands at 22 k-points, cell with vacuum): 75 s on 16 vCPUs (AMD EPYC).", "r²SCAN single point with band energies, 2 runs (23 atoms, 36 k-points, bands at 1 k-point): 14 s each on 4 vCPUs (AMD EPYC).", "HSE06 single point with band energies (23 atoms, 36 k-points, bands at 4 k-points): 42 s on 16 vCPUs (AMD EPYC).", "HSE06 single point (46 atoms, 6 k-points, cell with vacuum): 55 s on 16 vCPUs (AMD EPYC).", "Together these used 17 vCPU-hours.", "These runs were for 6 cuts of its faces together."]}}